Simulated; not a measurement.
{"formula": "Pb(OH)Cl", "space_group": "C2/m", "property": "infrared spectrum", "method": {"name": "r²SCAN+rVV10, from the harmonic vibrations at Γ and the Born charges, with the response to a field in r²SCAN", "program": "dft", "known_error": "In our tests of r²SCAN on 200 measured infrared and Raman lines of 41 crystals, half of the frequencies were within 1.6% and nine in ten within 7%, soft ones worst, but no intensity was compared with a measurement."}, "notes": ["By symmetry, the optical modes are 8Ag + 4Bg, seen in Raman spectra alone; and 3Au + 6Bu, seen in infrared spectra alone.", "Only a few kinds of bond are examined in naming a mode's motion, so it may also stretch others.", "The lines are at their harmonic, transverse frequencies. Stability away from Γ wasn't calculated. Intensities are areas, averaged over directions and for a mole of the formula as it's written. A relative one has the largest as 100, and is null where symmetry forbids the line. Brackets give the direction of the field that is absorbed. Only the main shares of the kinetic energy are given.", "Harmonic stretches of bonds to H lie several per cent above the real ones.", "The values leave out spin–orbit coupling.", "The remaining notes are on the crystal's structure and ground state.", "The gap in r²SCAN+rVV10 is typically 20 to 30% too narrow, by our tests.", "With spin–orbit coupling a gap in r²SCAN+rVV10 is usually too narrow, so it needn't be nearer the real one than the gap without."], "caution": "Some of these results are doubtful; see the notes after them.", "values": {"infrared_active_lines": 9, "strongest_line_cm-1": 613, "its_intensity_km_per_mol": 334, "total_intensity_km_per_mol": 1679, "highest_polar_longitudinal_frequency_cm-1": 3726, "lines": [{"frequency_cm-1": 46, "symmetry": "Ag", "relative_intensity": null, "raman_active": true, "kinetic_energy": "Pb 96%"}, {"frequency_cm-1": 55, "symmetry": "Bg", "relative_intensity": null, "raman_active": true, "kinetic_energy": "Pb 99%"}, {"frequency_cm-1": 78, "symmetry": "Bu (⊥ b)", "relative_intensity": 29, "raman_active": false, "kinetic_energy": "Cl 84%, Pb 16%"}, {"frequency_cm-1": 85, "symmetry": "Au (∥ b)", "relative_intensity": 58, "raman_active": false, "kinetic_energy": "Cl 80%, Pb 17%"}, {"frequency_cm-1": 86, "symmetry": "Ag", "relative_intensity": null, "raman_active": true, "kinetic_energy": "Cl 87%"}, {"frequency_cm-1": 109, "symmetry": "Bg", "relative_intensity": null, "raman_active": true, "kinetic_energy": "Cl 99%"}, {"frequency_cm-1": 113, "symmetry": "Bu (⊥ b)", "relative_intensity": 65, "raman_active": false, "kinetic_energy": "Cl 83%, Pb 16%"}, {"frequency_cm-1": 114, "symmetry": "Ag", "relative_intensity": null, "raman_active": true, "kinetic_energy": "Pb 72%, Cl 23%"}, {"frequency_cm-1": 138, "symmetry": "Ag", "relative_intensity": null, "raman_active": true, "kinetic_energy": "Cl 81%, Pb 17%"}, {"frequency_cm-1": 246, "symmetry": "Au (∥ b)", "relative_intensity": 51, "raman_active": false, "kinetic_energy": "O 83%", "motion": "shifts OH groups"}, {"frequency_cm-1": 288, "symmetry": "Bg", "relative_intensity": null, "raman_active": true, "kinetic_energy": "O 96%", "motion": "shifts OH groups"}, {"frequency_cm-1": 291, "symmetry": "Bu (⊥ b)", "relative_intensity": 10, "raman_active": false, "kinetic_energy": "O 86%", "motion": "shifts OH groups"}, {"frequency_cm-1": 294, "symmetry": "Ag", "relative_intensity": null, "raman_active": true, "kinetic_energy": "O 90%", "motion": "shifts OH groups"}, {"frequency_cm-1": 319, "symmetry": "Bu (⊥ b)", "relative_intensity": 50, "raman_active": false, "kinetic_energy": "O 84%", "motion": "shifts OH groups"}, {"frequency_cm-1": 333, "symmetry": "Ag", "relative_intensity": null, "raman_active": true, "kinetic_energy": "O 90%", "motion": "shifts OH groups"}, {"frequency_cm-1": 579, "symmetry": "Bg", "relative_intensity": null, "raman_active": true, "kinetic_energy": "H 97%", "motion": "turns OH groups"}, {"frequency_cm-1": 613, "symmetry": "Au (∥ b)", "relative_intensity": 100, "raman_active": false, "kinetic_energy": "H 91%", "motion": "turns OH groups"}, {"frequency_cm-1": 677, "symmetry": "Bu (⊥ b)", "relative_intensity": 54, "raman_active": false, "kinetic_energy": "H 89%", "motion": "turns OH groups"}, {"frequency_cm-1": 742, "symmetry": "Ag", "relative_intensity": null, "raman_active": true, "kinetic_energy": "H 93%", "motion": "turns OH groups"}, {"frequency_cm-1": 3720, "symmetry": "Bu (⊥ b)", "relative_intensity": 86, "raman_active": false, "kinetic_energy": "H 94%", "motion": "stretches O–H"}, {"frequency_cm-1": 3721, "symmetry": "Ag", "relative_intensity": null, "raman_active": true, "kinetic_energy": "H 94%", "motion": "stretches O–H"}]}, "structure": {"cell": {"a": 10.811, "b": 3.996, "c": 7.202, "beta": 117.46}, "sites": [["Pb", "4i", 0.1716, 0, 0.2379], ["O", "4i", 0.2002, 0, 0.5875], ["H", "4i", 0.1177, 0, 0.6078], ["Cl", "4i", 0.4334, 0, 0.1928]], "relaxed_in": "r²SCAN+rVV10", "starting_structure": "a measured one from the Crystallography Open Database"}, "ground_state": {"method": "r²SCAN+rVV10", "program": "dft", "energy_above_hull_meV_per_atom": 0, "magnetic_order": "none"}, "notes_on_the_results": {"notes": ["The second strongest line, at 3720 cm⁻¹, is 86% as strong as the strongest, so a small error could make them change places.", "The Born charges, as means over directions and each element's atoms, are 3.32 for Pb, −1.95 for O, 0.39 for H and −1.75 for Cl. A line's dipole needn't follow from the mean Born charges, since their principal values run from −2.48 to −1.16 for O and from −2.45 to −1.22 for Cl."]}, "run_times": {"this_property": ["r²SCAN+rVV10 finite-difference Γ-point phonons with their ground state (8 atoms, 72 k-points): 35 s on 16 vCPUs (AMD EPYC).", "r²SCAN DFPT permittivity and Born charges with their ground state (8 atoms, 72 k-points, further k-points of its own for the field's response): 13 s on 16 vCPUs (AMD EPYC).", "Together these used 13 vCPU-minutes."]}}